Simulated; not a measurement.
{"material": "amorphous SiO₂/largely crystalline HfO₂ with an oxide layer of Ho, at 10.9×10¹⁴ cations/cm²", "family": "thinner and thicker dipole layers between amorphous silica and largely crystalline hafnia", "design": {"dopant": "Ho", "codopant": null, "share": 50, "cations": 12}, "added_cations_1e14_per_cm2": {"Ho": 10.88}, "method": "Learned potentials made this structure. NEP89 quenched the two films, and PET-MAD relaxed them, and then, with every mass set to 25 u, melted the middle of the stack at 5000 K, held it at 3200 K for 4.5 ps, cooled it to 1400 K in 9 ps and then to 100 K, and relaxed it. r²SCAN in our DFT code at 500 eV (PAW, Γ point, dipole correction) then relaxed it for up to 12 steps, towards 0.12 eV/Å. Atoms tagged 0 stayed where the potentials put them, and those tagged 2 moved as one body. The undoped stacks' and crystalline oxides' values were calculated beforehand in our DFT code, with the same PAW files. A threshold shift is the vacuum step of a blank, which is the same stack with a layer of HfO₂, less this stack's. The learned potential is poor for open 4f shells, so it melted Y in place of Ho, and only the DFT relaxation tells the two apart. There Ho is trivalent, with its 4f electrons held in the core, so their levels are left out of the gap. The blank's layer has as many cations as this one. What HSE06 adds to the blank is taken from a blank with eight. No cell was tested for whether bonds still join the silica to the hafnia.", "check_against_measurements": "At this dose the method failed its check. With La, Al and Y, mean shifts from the blank were 0.37 V off, where predicting no shift gives 0.29, though the three came out in the measured order. From the stack with no layer, which wasn't the check's zero, they were 0.20 V off. The measured values were interpolated or scaled from other doses, and the other elements and quantities are unchecked at this one. No measured shift was compared for Ho.", "limits": "There is no silicon channel, gate metal or fixed charge, and the layer was put at the interface by hand. The potentials have no explicit long-range electrostatics. PET-MAD's energies favour large dipoles more than r²SCAN's do, so it probably exaggerates differences between layers. The slab's free faces can set its gap. The melt's height is fixed by an assumed volume for each oxide, which the added thickness mostly repeats.", "note": "This is one small glass. Its step scatters from glass to glass by 0.6 to 1.2 V, depending on the layer, so only the mean of many is a prediction. A state's shares are as our DFT code divides it among the atoms, and another division would give other shares.", "caution": "Some of these results are doubtful; see the notes after them.", "zero_of_the_shifts": "The blank only adds HfO₂ to HfO₂, which should shift nothing, yet its vacuum step lies 0.41 ± 0.05 V from that of the stack with no layer, for an unknown cause. So the zero of these shifts is unsure by about that much, and those from the blank were mostly more negative than the measured ones.", "threshold_shift_of_all_cells_V": {"mean": -0.715, "standard_error": 0.075, "cells": 128, "mean_from_the_stack_with_no_layer": -0.305}, "r2SCAN": {"vacuum_step_hafnia_less_silica_eV": -1.588, "slab_gap_eV": 3.901, "highest_filled_state_shares": {"O": 0.95, "Si": 0.02, "Hf": 0.0, "Ho": 0.03}, "lowest_empty_state_shares": {"O": 0.39, "Si": 0.0, "Hf": 0.61, "Ho": 0.0}, "threshold_shift_V": -0.272, "largest_force_left_eV_per_angstrom": 0.098, "dopants": {"Ho": {"effective_coordination_number": 5.16, "oxygen_bond_angstrom": 2.24, "share_of_its_oxygens_on_Si": 0.26, "share_of_its_oxygens_on_Hf": 0.6}}, "Si_O_Si_bridges": 44, "oxygens_on_one_Si": 8, "O_O_bonds": 0}, "structure_from_the_learned_potentials": {"cell_angstrom": [10.5, 10.5, 31.0], "elements": "O Si O O O O Si O O O Si O O Si O O Si Si Si O O Si O O O Si Si O Si O O O Si O O Si Si O O Si O Si O Si O O O O Si Si O O Si O O Si O O Si O O O O O O O Si O O O Si O O O Hf O O O O O Hf O O Hf O O Hf O O O Hf O O O Hf O O O Hf O Hf O O O O O O O O O O O Hf O O Hf Hf Hf O O Hf O O Hf Hf Hf Hf Hf Hf Hf O O O Hf Hf Hf O O O O O O Hf O Ho O O O O O O Ho Ho O O O O O O Ho O Ho O Ho Ho O O O Ho Ho Ho Ho Ho O", "tags": "010010001011001101110100101100110100100110001000000100100001011101101111112212221112112212212112212111222112122222112122222121222111111121111212111111111111111111111111111111", "positions_angstrom": [[7.891, 5.193, 6.635], [9.182, 3.024, 9.959], [6.822, 0.282, 8.365], [1.609, 0.13, 8.316], [1.882, 2.014, 10.52], [0.536, 1.276, 6.194], [8.693, 3.921, 7.299], [8.406, 7.182, 8.336], [5.765, 2.469, 13.172], [0.491, 7.145, 8.229], [8.93, 5.42, 11.518], [7.902, 2.036, 10.112], [2.058, 3.404, 5.685], [9.74, 7.282, 9.275], [9.854, 6.217, 10.464], [7.086, 9.141, 10.4], [4.563, 2.6, 8.574], [2.014, 7.084, 12.156], [4.736, 3.731, 13.212], [7.383, 5.732, 11.151], [5.439, 8.671, 8.068], [10.18, 9.188, 11.468], [3.94, 5.146, 5.546], [1.858, 6.798, 5.956], [2.771, 4.592, 9.995], [4.308, 0.776, 6.245], [5.851, 6.145, 11.425], [0.741, 8.084, 12.104], [6.03, 9.64, 9.219], [7.02, 7.79, 6.162], [2.752, 8.238, 15.939], [3.098, 7.719, 13.22], [7.302, 1.797, 8.631], [9.828, 8.741, 9.949], [4.41, 7.724, 5.801], [0.564, 7.515, 6.632], [5.9, 9.205, 11.555], [9.622, 7.086, 6.004], [4.414, 2.258, 5.496], [2.967, 3.175, 10.786], [0.248, 0.168, 11.559], [1.221, 1.483, 9.118], [6.127, 2.892, 8.672], [3.434, 6.524, 6.282], [5.276, 5.082, 12.513], [3.928, 3.719, 7.619], [5.436, 10.142, 5.888], [4.317, 1.161, 7.837], [8.194, 6.815, 6.756], [3.628, 3.622, 6.03], [8.135, 2.38, 7.347], [1.605, 5.716, 13.002], [0.884, 2.815, 6.614], [3.536, 6.479, 7.892], [10.163, 1.858, 9.408], [1.424, 10.497, 6.694], [8.848, 4.271, 8.86], [2.868, 0.084, 5.957], [5.616, 8.594, 6.452], [9.372, 3.842, 11.339], [0.703, 9.109, 6.375], [5.743, 7.656, 12.059], [3.326, 3.271, 12.386], [4.856, 9.805, 10.387], [10.112, 3.799, 6.526], [4.267, 2.513, 10.13], [3.437, 6.047, 9.542], [1.507, 2.741, 8.131], [4.998, 6.053, 10.046], [5.765, 10.188, 12.851], [6.093, 1.004, 13.899], [2.619, 6.999, 10.608], [6.506, 1.169, 21.726], [6.55, 6.456, 21.721], [10.046, 0.645, 23.974], [8.298, 10.029, 23.687], [8.266, 1.075, 19.684], [6.546, 9.707, 25.499], [8.297, 7.305, 23.495], [8.293, 2.055, 23.488], [10.052, 4.837, 20.144], [3.001, 3.371, 21.504], [1.377, 8.866, 19.05], [4.795, 8.559, 25.076], [10.049, 6.112, 21.862], [6.938, 5.147, 17.956], [1.294, 8.561, 25.08], [1.294, 4.782, 23.69], [8.001, 3.876, 20.423], [4.795, 10.03, 23.685], [8.294, 3.306, 25.074], [8.454, 6.408, 19.751], [8.296, 4.78, 23.688], [2.648, 1.775, 16.636], [8.468, 7.516, 21.418], [3.046, 2.014, 25.443], [3.05, 7.265, 25.452], [0.318, 6.785, 15.361], [6.545, 5.894, 23.979], [5.228, 3.795, 20.418], [10.346, 4.693, 14.438], [7.76, 9.015, 20.372], [4.793, 4.782, 23.688], [6.542, 7.266, 25.447], [6.544, 2.014, 25.442], [3.061, 6.105, 21.851], [1.26, 1.066, 19.631], [4.791, 7.306, 23.492], [1.334, 6.069, 19.848], [4.793, 2.056, 23.488], [10.041, 2.013, 25.446], [1.294, 10.031, 23.687], [3.044, 0.645, 23.973], [1.292, 7.308, 23.497], [9.588, 1.987, 17.01], [8.441, 2.14, 21.372], [8.296, 8.558, 25.078], [3.082, 4.781, 20.011], [3.044, 9.707, 25.5], [1.291, 2.058, 23.49], [4.794, 3.306, 25.074], [10.047, 9.705, 25.503], [10.042, 7.263, 25.456], [1.309, 7.426, 21.308], [10.044, 5.896, 23.982], [1.278, 2.203, 21.312], [1.293, 3.308, 25.076], [6.547, 0.643, 23.972], [3.044, 5.896, 23.98], [6.501, 10.444, 19.686], [10.192, 8.605, 21.372], [3.037, 0.858, 21.773], [1.251, 3.638, 19.793], [6.564, 5.187, 19.886], [4.616, 7.478, 21.369], [4.643, 2.146, 21.36], [6.544, 4.454, 25.501], [4.684, 6.268, 19.765], [6.614, 9.78, 17.868], [10.047, 0.868, 21.811], [2.883, 8.61, 21.45], [10.044, 4.454, 25.504], [8.257, 3.614, 17.155], [3.043, 4.454, 25.503], [4.612, 2.366, 17.352], [7.645, 8.06, 15.787], [5.077, 9.115, 20.301], [1.874, 0.442, 14.043], [0.227, 2.827, 13.858], [6.799, 2.219, 17.103], [9.215, 5.833, 13.049], [10.142, 0.678, 13.563], [10.026, 10.07, 19.758], [8.978, 9.174, 12.578], [8.711, 4.429, 15.454], [10.103, 3.37, 21.589], [4.722, 1.195, 19.465], [9.808, 4.379, 18.224], [10.006, 9.725, 15.294], [2.335, 2.491, 14.571], [3.377, 3.94, 18.245], [3.439, 9.613, 14.395], [9.319, 9.113, 17.893], [0.722, 8.55, 16.797], [8.21, 0.27, 16.511], [4.109, 4.043, 14.671], [4.904, 0.794, 14.999], [7.627, 0.881, 14.388], [1.096, 2.936, 17.687], [2.997, 10.084, 19.845], [7.604, 7.748, 17.81], [2.568, 6.23, 14.964], [9.096, 7.857, 14.285], [1.429, 4.321, 15.712]]}, "structure_after_r2SCAN": {"cell_angstrom": [10.5, 10.5, 31.0], "elements": "O Si O O O O Si O O O Si O O Si O O Si Si Si O O Si O O O Si Si O Si O O O Si O O Si Si O O Si O Si O Si O O O O Si Si O O Si O O Si O O Si O O O O O O O Si O O O Si O O O Hf O O O O O Hf O O Hf O O Hf O O O Hf O O O Hf O O O Hf O Hf O O O O O O O O O O O Hf O O Hf Hf Hf O O Hf O O Hf Hf Hf Hf Hf Hf Hf O O O Hf Hf Hf O O O O O O Hf O Ho O O O O O O Ho Ho O O O O O O Ho O Ho O Ho Ho O O O Ho Ho Ho Ho Ho O", "tags": "010010001011001101110100101100110100100110001000000100100001011101101111112212221112112212212112212111222112122222112122222121222111111121111212111111111111111111111111111111", "positions_angstrom": [[7.891, 5.193, 6.635], [9.172, 3.035, 9.958], [6.822, 0.282, 8.365], [1.609, 0.13, 8.316], [1.896, 2.058, 10.505], [0.536, 1.276, 6.194], [8.693, 3.921, 7.299], [8.406, 7.182, 8.336], [5.851, 2.436, 12.881], [0.491, 7.145, 8.229], [8.904, 5.458, 11.448], [7.902, 2.035, 10.112], [2.058, 3.404, 5.685], [9.74, 7.282, 9.275], [9.89, 6.194, 10.417], [7.078, 9.102, 10.382], [4.563, 2.6, 8.574], [2.02, 7.134, 12.098], [4.838, 3.677, 13.127], [7.371, 5.759, 11.062], [5.439, 8.671, 8.068], [10.249, 9.237, 11.346], [3.94, 5.146, 5.546], [1.858, 6.798, 5.956], [2.735, 4.629, 9.979], [4.308, 0.776, 6.245], [5.842, 6.132, 11.392], [0.703, 8.078, 12.043], [6.03, 9.64, 9.219], [7.02, 7.79, 6.162], [2.784, 8.41, 15.86], [3.064, 7.789, 13.18], [7.302, 1.797, 8.631], [9.81, 8.762, 9.876], [4.41, 7.724, 5.801], [0.564, 7.515, 6.632], [5.879, 9.165, 11.514], [9.622, 7.086, 6.004], [4.414, 2.258, 5.496], [2.966, 3.221, 10.758], [0.442, 0.156, 11.364], [1.221, 1.483, 9.118], [6.127, 2.892, 8.672], [3.434, 6.524, 6.282], [5.325, 5.085, 12.52], [3.928, 3.719, 7.619], [5.436, 10.142, 5.888], [4.317, 1.161, 7.837], [8.194, 6.815, 6.756], [3.628, 3.622, 6.03], [8.135, 2.38, 7.347], [1.61, 5.762, 12.927], [0.884, 2.815, 6.614], [3.536, 6.479, 7.892], [10.166, 1.884, 9.415], [1.424, 10.497, 6.694], [8.848, 4.271, 8.86], [2.868, 0.084, 5.957], [5.616, 8.594, 6.452], [9.332, 3.87, 11.342], [0.703, 9.109, 6.375], [5.702, 7.632, 12.024], [3.363, 3.335, 12.356], [4.846, 9.807, 10.366], [10.112, 3.799, 6.526], [4.272, 2.557, 10.13], [3.427, 6.065, 9.519], [1.507, 2.741, 8.131], [4.98, 6.015, 10.03], [5.756, 10.14, 12.803], [6.135, 1.027, 13.712], [2.635, 7.055, 10.567], [6.507, 1.556, 21.202], [6.545, 6.817, 21.198], [10.042, 1.048, 23.43], [8.295, 10.432, 23.143], [8.278, 1.428, 19.166], [6.543, 10.11, 24.955], [8.294, 7.709, 22.951], [8.29, 2.459, 22.944], [10.074, 5.204, 19.627], [3.013, 3.749, 20.997], [1.345, 9.169, 18.809], [4.792, 8.963, 24.532], [10.059, 6.496, 21.31], [6.928, 5.328, 17.446], [1.291, 8.965, 24.536], [1.291, 5.186, 23.146], [7.973, 4.239, 19.94], [4.792, 10.433, 23.141], [8.291, 3.71, 24.53], [8.442, 6.76, 19.206], [8.293, 5.184, 23.144], [2.696, 1.89, 16.411], [8.455, 7.875, 20.892], [3.043, 2.418, 24.9], [3.047, 7.669, 24.908], [0.408, 6.976, 15.264], [6.542, 6.298, 23.435], [5.201, 4.185, 19.905], [10.447, 4.669, 14.097], [7.719, 9.408, 19.936], [4.79, 5.185, 23.144], [6.539, 7.67, 24.903], [6.541, 2.418, 24.898], [3.062, 6.501, 21.274], [1.235, 1.422, 19.13], [4.788, 7.71, 22.948], [1.322, 6.443, 19.255], [4.79, 2.459, 22.944], [10.038, 2.416, 24.903], [1.291, 10.434, 23.143], [3.042, 1.048, 23.429], [1.289, 7.712, 22.954], [9.661, 2.151, 16.647], [8.427, 2.514, 20.844], [8.293, 8.962, 24.534], [3.101, 5.155, 19.477], [3.041, 10.111, 24.956], [1.288, 2.461, 22.946], [4.79, 3.71, 24.53], [10.044, 10.109, 24.959], [10.039, 7.667, 24.912], [1.313, 7.868, 20.686], [10.041, 6.3, 23.438], [1.287, 2.59, 20.804], [1.29, 3.712, 24.532], [6.544, 1.047, 23.428], [3.041, 6.3, 23.436], [6.481, 10.834, 19.153], [10.154, 8.983, 20.922], [3.033, 1.24, 21.236], [1.294, 4.016, 19.317], [6.551, 5.529, 19.352], [4.626, 7.856, 20.825], [4.645, 2.528, 20.826], [6.541, 4.858, 24.958], [4.719, 6.67, 19.196], [6.626, 10.032, 17.397], [10.044, 1.255, 21.292], [2.918, 9.006, 20.962], [10.041, 4.857, 24.96], [8.269, 3.771, 16.769], [3.04, 4.858, 24.96], [4.657, 2.755, 16.789], [7.705, 8.182, 15.43], [5.065, 9.505, 19.772], [1.952, 0.465, 13.862], [0.353, 2.833, 13.548], [6.84, 2.359, 16.763], [9.242, 5.97, 12.923], [10.269, 0.717, 13.344], [9.998, 10.449, 19.364], [9.051, 9.348, 12.438], [8.759, 4.417, 15.03], [10.099, 3.74, 21.055], [4.724, 1.566, 18.972], [9.818, 4.587, 17.769], [10.095, 9.843, 15.06], [2.39, 2.501, 14.36], [3.414, 4.336, 17.712], [3.521, 9.69, 14.295], [9.308, 9.35, 17.577], [0.725, 8.744, 16.594], [8.295, 0.478, 16.199], [4.337, 3.793, 14.661], [4.934, 0.917, 14.812], [7.678, 0.938, 14.137], [1.095, 3.086, 17.344], [3.023, 10.48, 19.377], [7.56, 8.054, 17.436], [2.481, 6.41, 14.955], [9.24, 7.964, 14.079], [1.463, 4.384, 15.41]]}, "notes_on_the_results": {"known_limit": "Where our DFT code holds a lanthanide's 4f shell in the core, it uses pslibrary's PAW files with an added f projector. That projector was set by agreement with VASP, so a repeat in VASP isn't wholly independent. "}, "run_times": ["melt and quench of 2 cells with the learned potential PET-MAD, 64 runs (174 atoms): 2,765 to 5,926 s each on 4 vCPUs (AMD EPYC, Intel Xeon).", "r²SCAN relaxation in our DFT code, 128 runs (174 atoms): 174 to 1,104 s each on 16 vCPUs (AMD EPYC, Intel Xeon).", "HSE06 single point in our DFT code, 4 runs (174 atoms): 585 to 1,023 s each on 16 vCPUs (AMD EPYC, Intel Xeon)."]}